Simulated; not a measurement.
{"material": "HfO2 with Si on 6.25% of the cation sites and uncompensated vacancies on 3.12% of the O sites, stress-free", "series": ["HfO2 with 2 Si on cation sites and n uncompensated anion vacancies, in a cell of 32 formula units, stress-free: the number n changes", "Fluorite oxides with 2 Si on cation sites and 2 uncompensated anion vacancies, in a cell of 32 formula units, stress-free: the host changes", "HfO2 with n Si on cation sites and 2 uncompensated anion vacancies, in a cell of 32 formula units, stress-free: the number n changes", "HfO2 with 2 X on cation sites and 2 uncompensated anion vacancies, in a cell of 32 formula units, stress-free: the element X changes"], "method": "Plane-wave PAW DFT in our DFT code, with static nuclei, in a neutral periodic cell of 32 formula units, Hf30Si2O62. Structures were searched with the learned potential PET-MAD, which also proposed the steps, and relaxed on r²SCAN+rVV10's forces at the k-point (¼, ¼, ¼). Values in r²SCAN, PBEsol and LDA are each relaxed again in that functional, on its own lattice, and HSE06's are single points on the r²SCAN+rVV10 structures. Energies, gaps and charges are taken on four k-points that include Γ, after a search for lower electronic states, which also tries spin in the main method, and in the others if the gap is narrow. A gap is between the last filled and the first empty level there, a defect's included. The smooth cutoff is centred at 570 eV, or 510 eV in HSE06. The cell's edges are free and its angles held, but for the monoclinic phase's own. The polar phase's long axis is a, its polar and spacer layers alternate along b, and its polar axis is c. Space groups are those of the pure oxides. Each phase was tested for a plateau by relaxing its atoms further, towards 0.001 eV/Å, and then its cell if they moved, and any fall of over 0.5 meV per formula unit was kept. The cations are in one fixed quasi-random arrangement. Coordinations are Hoppe's effective ones, with their weighted bond lengths. Uncompensated vacancies were put in one at a time, and r²SCAN+rVV10 tried each on every distinct site of each stress-free phase. The search for the tetragonal phase leans against forms in which Hf and Zr lose their eighth bond, and of two searches for a sevenfold phase, one that keeps it whole is preferred to one that half collapses. Two cells' levels are lined up by the mean electrostatic potential at their O atoms. There is no vibrational, surface or interface energy.", "known_errors": ["The checks against measurements give mean differences, for r²SCAN+rVV10 unless another method is named. Our marks were set beforehand. A value's is in brackets, and changes between compositions or stresses have to be within 50% of their size, with 80% going the right way.", "The polar phase's lattice constants, against measured ones of HfO2 with Ce, Y or Zr and of ZrO2: 0.6% off on 16 values (mark 1%). This met our marks.", "The HSE06 gap, against a film of Hf0.5Zr0.5O2: 6% too high on 1 value (mark 10%). This met our marks.", "The tetragonal phase's energy over the monoclinic's at 0 K, against the heats of that change in hot HfO2 and ZrO2: 28% too high on 2 values (mark 30%); the change is 98% off. This missed our marks.", "Whether the dopants with which one lab found a high remanent polarisation (Y, La, Sr, Ba, Nd, Sm and Er) favour polar over monoclinic HfO2, at 6.25%, more than those with a low one (Al, Ga, In, Mg, Co and Ni): 42 of 42 pairs go the right way. This met our marks. The order within either group wasn't tested.", "Which way HfO2's phases move with more Y, Sr, Ba, Mg or Ce, against experiment: 5 of 6 go the right way. This met our marks. The wrong one is Mg's.", "Other dopants weren't checked, nor the effects of vacancies or strain.", "VASP's r²SCAN+rVV10 differs by 6% on 23 energies (of 36 meV per formula unit on average).", "In undoped crystals, on 33 energies (of 47 meV per formula unit on average), the differences from the RPA are 6% for r²SCAN+rVV10, 33% for r²SCAN, 13% for PBEsol, 35% for LDA and 50% for HSE06.", "A doped cell's stress-free phases are searched twice, the second time harder. So a lower form may remain.", "Another quasi-random arrangement of the dopants changed 84 energies between phases by 24% on average, and 28 meV per formula unit at most."], "energy_over_the_polar_phase_meV_per_formula_unit": {"monoclinic (P2₁/c)": {"r²SCAN+rVV10": -58.8, "r²SCAN": -79.8, "PBEsol": -75.8, "LDA": -59.0, "HSE06": -90.4, "methods_agree_on_the_sign": "yes"}, "antipolar orthorhombic (Pbca)": {"r²SCAN+rVV10": 4.1, "r²SCAN": 5.0, "PBEsol": 3.4, "LDA": 6.1, "HSE06": 6.9, "methods_agree_on_the_sign": "yes"}, "tetragonal (P4₂/nmc)": {"r²SCAN+rVV10": 6.0, "r²SCAN": 4.1, "PBEsol": 11.7, "LDA": 11.4, "HSE06": -0.9, "methods_agree_on_the_sign": "too close to tell"}}, "lowest_of_these": {"r²SCAN+rVV10": "monoclinic", "r²SCAN": "monoclinic", "PBEsol": "monoclinic", "LDA": "monoclinic", "HSE06": "monoclinic"}, "changes": {"from": "HfO2 with Si on 6.25% of the cation sites, stress-free", "the monoclinic (P2₁/c) phase's energy over the polar phase's, in meV per formula unit": {"r²SCAN+rVV10": -17.4, "r²SCAN": -21.9, "PBEsol": -22.6, "LDA": -15.9, "HSE06": -22.7, "methods_agree_on_the_sign": "yes"}, "the antipolar orthorhombic (Pbca) phase's energy over the polar phase's, in meV per formula unit": {"r²SCAN+rVV10": -7.6, "r²SCAN": -14.9, "PBEsol": -11.0, "LDA": -2.7, "HSE06": -16.7, "methods_agree_on_the_sign": "yes"}, "the tetragonal (P4₂/nmc) phase's energy over the polar phase's, in meV per formula unit": {"methods_agree_on_the_sign": "yes", "note": "In the other case the tetragonal cell has lost many of its eighth bonds."}, "the polar phase's gap, in eV": {"r²SCAN+rVV10": -3.29, "r²SCAN": -3.29, "PBEsol": -3.1, "LDA": -3.16, "HSE06": -3.81, "methods_agree_on_the_sign": "yes"}, "the polar phase's last filled and first empty levels, in eV": {"HSE06": [3.69, -0.12]}}, "phases": {"polar orthorhombic (Pca2₁)": {"search": "The last vacancy had 63 distinct sites, and r²SCAN+rVV10 refined 6.", "r²SCAN+rVV10": {"a_b_c_A": [5.234, 4.981, 4.983], "volume_per_cation_site_A3": 32.48, "by_element": {"Si": {"coordination": 5.4, "bond_A": 1.797, "bader_charge_e": 3.31}, "Hf": {"coordination": 6.4, "bond_A": 2.122, "bader_charge_e": 2.65}, "O": {"coordination": 3.2, "bond_A": 2.083, "bader_charge_e": -1.39}}, "mean_anion_shifts_from_fluorite_A": {"tetragonal_along_a": 0.391, "polar_along_c": 0.258, "antipolar_along_c": 0.291}, "rms_shift_from_the_pure_phase_A": 0.18}, "r²SCAN": {"a_b_c_A": [5.252, 4.993, 4.999]}, "PBEsol": {"a_b_c_A": [5.23, 4.982, 4.982]}, "LDA": {"a_b_c_A": [5.18, 4.943, 4.937]}, "gap_eV": {"r²SCAN+rVV10": 1.62, "r²SCAN": 1.65, "PBEsol": 1.23, "LDA": 1.13, "HSE06": 2.28}, "lowest_sites_found": [{"what": "anion vacancy", "bonded_sites": ["Hf", "Hf", "Hf", "Si"], "nearest_dopant_A": 2.2, "nearest_vacancy_A": 7.5}, {"what": "anion vacancy", "bonded_sites": ["Hf", "Hf", "Hf", "Si"], "nearest_dopant_A": 2.2, "nearest_vacancy_A": 7.5}]}, "monoclinic (P2₁/c)": {"search": "The last vacancy had 63 distinct sites, and r²SCAN+rVV10 refined 6.", "r²SCAN+rVV10": {"a_b_c_A": [5.3, 5.091, 5.117], "angles_deg": [90.0, 90.0, 99.4], "volume_per_cation_site_A3": 34.05, "by_element": {"Si": {"coordination": 3.6, "bond_A": 1.812, "bader_charge_e": 1.96}, "Hf": {"coordination": 6.5, "bond_A": 2.116, "bader_charge_e": 2.71}, "O": {"coordination": 3.3, "bond_A": 2.095, "bader_charge_e": -1.37}}}, "r²SCAN": {"a_b_c_A": [5.322, 5.108, 5.129], "angles_deg": [90.0, 90.0, 99.5]}, "PBEsol": {"a_b_c_A": [5.295, 5.093, 5.12], "angles_deg": [90.0, 90.0, 99.6]}, "LDA": {"a_b_c_A": [5.246, 5.048, 5.081], "angles_deg": [90.0, 90.0, 99.6]}, "gap_eV": {"r²SCAN+rVV10": 2.48, "r²SCAN": 2.48, "PBEsol": 2.14, "LDA": 2.09, "HSE06": 3.13}, "last_filled_and_first_empty_levels'_shifts_from_the_polar_phase_eV": {"HSE06": [-1.18, -0.33]}, "lowest_sites_found": [{"what": "anion vacancy", "bonded_sites": ["Hf", "Hf", "Si"], "nearest_dopant_A": 2.1, "nearest_vacancy_A": 2.8}, {"what": "anion vacancy", "bonded_sites": ["Hf", "Hf", "Si"], "nearest_dopant_A": 2.0, "nearest_vacancy_A": 2.8}]}, "antipolar orthorhombic (Pbca)": {"search": "The last vacancy had 63 distinct sites, and r²SCAN+rVV10 refined 6.", "r²SCAN+rVV10": {"a_b_c_A": [5.197, 4.969, 5.05], "volume_per_cation_site_A3": 32.6, "by_element": {"Si": {"coordination": 3.2, "bond_A": 1.772, "bader_charge_e": 2.05}, "Hf": {"coordination": 6.7, "bond_A": 2.128, "bader_charge_e": 2.71}, "O": {"coordination": 3.2, "bond_A": 2.097, "bader_charge_e": -1.38}}}, "r²SCAN": {"a_b_c_A": [5.208, 4.985, 5.066]}, "PBEsol": {"a_b_c_A": [5.193, 4.97, 5.048]}, "LDA": {"a_b_c_A": [5.15, 4.927, 5.001]}, "gap_eV": {"r²SCAN+rVV10": 1.72, "r²SCAN": 1.69, "PBEsol": 1.43, "LDA": 1.38, "HSE06": 2.28}, "last_filled_and_first_empty_levels'_shifts_from_the_polar_phase_eV": {"HSE06": [-0.4, -0.41]}, "lowest_sites_found": [{"what": "anion vacancy", "bonded_sites": ["Hf", "Hf", "Si"], "nearest_dopant_A": 2.1, "nearest_vacancy_A": 3.0}, {"what": "anion vacancy", "bonded_sites": ["Hf", "Hf", "Si"], "nearest_dopant_A": 2.0, "nearest_vacancy_A": 3.0}]}, "tetragonal (P4₂/nmc)": {"search": "The last vacancy had 63 distinct sites, and r²SCAN+rVV10 refined 6.", "r²SCAN+rVV10": {"a_b_c_A": [5.177, 5.033, 5.013], "volume_per_cation_site_A3": 32.66, "by_element": {"Si": {"coordination": 4.0, "bond_A": 1.67, "bader_charge_e": 3.31}, "Hf": {"coordination": 6.3, "bond_A": 2.124, "bader_charge_e": 2.65}, "O": {"coordination": 3.0, "bond_A": 2.064, "bader_charge_e": -1.39}}, "rms_shift_from_the_pure_phase_A": 0.28, "share_of_Hf_and_Zr_with_eight_bonds_of_those_that_vacancies_allow": 0.71}, "r²SCAN": {"a_b_c_A": [5.199, 5.046, 5.024]}, "PBEsol": {"a_b_c_A": [5.17, 5.033, 5.013]}, "LDA": {"a_b_c_A": [5.11, 4.99, 4.972]}, "gap_eV": {"r²SCAN+rVV10": 1.37, "r²SCAN": 1.4, "PBEsol": 1.08, "LDA": 1.02, "HSE06": 1.92}, "last_filled_and_first_empty_levels'_shifts_from_the_polar_phase_eV": {"HSE06": [0.0, -0.37]}, "lowest_sites_found": [{"what": "anion vacancy", "bonded_sites": ["Hf", "Hf", "Hf", "Hf"], "nearest_dopant_A": 4.1, "nearest_vacancy_A": 2.6}, {"what": "anion vacancy", "bonded_sites": ["Hf", "Hf", "Hf", "Hf"], "nearest_dopant_A": 5.4, "nearest_vacancy_A": 2.6}]}, "non-polar orthorhombic (Pbcn)": {"search": "The last vacancy had 63 distinct sites, and r²SCAN+rVV10 refined 6.", "not_found": "In r²SCAN+rVV10 it relaxed to a structure nearer to the polar phase. It ended 0.20 Å rms from the pure polar phase, with 0 atoms over 0.7 Å from its sites, and 25% of the way to the Pbcn phase. That end lies at +41.1 meV per formula unit from the polar phase."}}, "r²SCAN+rVV10_structure_of_the_polar_phase": {"cell_A": [[10.468, 0.0, 0.0], [0.0, 9.963, 0.0], [0.0, 0.0, 9.967]], "fractional_positions": {"Si": "0.0312 0.9875 0.0065; 0.2181 0.4928 0.2664", "Hf": "0.0184 0.0119 0.5018; 0.9852 0.2301 0.2344; 0.9758 0.2389 0.7589; 0.0268 0.5066 0.0067; 0.0095 0.5021 0.4980; 0.9826 0.7535 0.2640; 0.9839 0.7438 0.7501; 0.2367 0.0086 0.2435; 0.2272 0.0022 0.7608; 0.2729 0.2619 0.0170; 0.2642 0.2384 0.5014; 0.2286 0.5109 0.7428; 0.2768 0.7359 0.0058; 0.2633 0.7332 0.4834; 0.5120 0.0125 0.9995; 0.5122 0.0062 0.4998; 0.4895 0.2504 0.2548; 0.4775 0.2456 0.7499; 0.5201 0.5228 0.9975; 0.5152 0.5053 0.4969; 0.4891 0.7355 0.2391; 0.4785 0.7441 0.7416; 0.7313 0.0087 0.2437; 0.7337 0.0176 0.7511; 0.7638 0.2404 0.9871; 0.7674 0.2393 0.4962; 0.7405 0.5054 0.2481; 0.7351 0.5126 0.7502; 0.7733 0.7520 0.9993; 0.7597 0.7435 0.5036", "O": "0.1388 0.1385 0.1143; 0.1183 0.1425 0.3711; 0.1338 0.1433 0.6308; 0.0603 0.0972 0.8764; 0.0791 0.4036 0.1886; 0.1879 0.4102 0.4200; 0.0648 0.4089 0.6735; 0.1763 0.3956 0.9123; 0.1908 0.5959 0.1248; 0.1136 0.6257 0.3573; 0.1289 0.6460 0.6166; 0.1180 0.6459 0.8793; 0.0645 0.9072 0.1610; 0.1692 0.8959 0.4091; 0.0678 0.9057 0.6719; 0.1794 0.9118 0.9462; 0.3890 0.1177 0.1311; 0.3634 0.0999 0.3772; 0.3814 0.1032 0.6295; 0.3467 0.1219 0.8807; 0.3152 0.3665 0.1942; 0.4363 0.3317 0.4382; 0.3153 0.3442 0.6761; 0.4366 0.3474 0.9372; 0.3500 0.5910 0.3414; 0.3780 0.6039 0.6119; 0.3689 0.6017 0.8729; 0.3197 0.8378 0.1802; 0.4297 0.8313 0.4306; 0.3088 0.8381 0.6733; 0.4258 0.8546 0.9132; 0.6378 0.1488 0.1239; 0.6160 0.1429 0.3729; 0.6307 0.1488 0.6231; 0.6060 0.1467 0.8744; 0.5659 0.4192 0.1816; 0.6825 0.4057 0.4249; 0.5651 0.4143 0.6817; 0.6882 0.4172 0.9294; 0.6490 0.6452 0.1238; 0.6131 0.6403 0.3733; 0.6290 0.6442 0.6230; 0.6183 0.6586 0.8729; 0.5643 0.9107 0.1754; 0.6804 0.9107 0.4267; 0.5655 0.9114 0.6787; 0.6875 0.9225 0.9372; 0.9013 0.0898 0.0902; 0.8692 0.1008 0.3636; 0.8808 0.1014 0.6263; 0.8229 0.3348 0.1763; 0.9348 0.3338 0.4220; 0.8174 0.3478 0.6691; 0.9353 0.3413 0.9344; 0.9060 0.6132 0.1303; 0.8613 0.6078 0.3785; 0.8824 0.6082 0.6261; 0.8700 0.6128 0.8795; 0.8158 0.8382 0.1871; 0.9289 0.8411 0.4382; 0.8132 0.8395 0.6883; 0.9395 0.8644 0.9336"}}, "run_times": ["one phase's search with PET-MAD, and its r²SCAN+rVV10 relaxations in our DFT code, 5 runs (96 atoms): 229 to 544 s each on 4 vCPUs (AMD EPYC).", "one phase's search with PET-MAD, and its r²SCAN+rVV10 relaxations in our DFT code, 5 runs (96 atoms): 185 to 500 s each on 8 vCPUs (AMD EPYC).", "r²SCAN+rVV10 single points in our DFT code with a vacancy on each distinct site, and relaxations with steps from PET-MAD, 10 runs (94 to 95 atoms): 2,298 to 4,983 s each on 8 vCPUs (AMD EPYC).", "tighter r²SCAN+rVV10 relaxations of the phases in our DFT code, 4 runs (94 atoms): 62 to 307 s each on 8 vCPUs (AMD EPYC, Intel Xeon).", "r²SCAN+rVV10 single points in our DFT code, with a search for lower electronic states and Bader charges (94 atoms): 1,953 s on 16 vCPUs (AMD EPYC).", "the phases, bands and saddle relaxed again in r²SCAN, in our DFT code, with steps from PET-MAD (94 atoms): 18,828 s on 8 vCPUs (AMD EPYC).", "tighter r²SCAN relaxations of the phases in our DFT code (94 atoms): 439 s on 8 vCPUs (AMD EPYC).", "r²SCAN single points in our DFT code, with a search for lower electronic states (94 atoms): 432 s on 16 vCPUs (Intel Xeon).", "the phases, bands and saddle relaxed again in PBEsol, in our DFT code, with steps from PET-MAD (94 atoms): 4,033 s on 8 vCPUs (AMD EPYC).", "tighter PBEsol relaxations of the phases in our DFT code (94 atoms): 765 s on 8 vCPUs (Intel Xeon).", "PBEsol single points in our DFT code, with a search for lower electronic states (94 atoms): 127 s on 16 vCPUs (AMD EPYC).", "the phases, bands and saddle relaxed again in LDA, in our DFT code, with steps from PET-MAD (94 atoms): 6,346 s on 8 vCPUs (AMD EPYC).", "tighter LDA relaxations of the phases in our DFT code (94 atoms): 490 s on 8 vCPUs (Intel Xeon).", "LDA single points in our DFT code, with a search for lower electronic states (94 atoms): 129 s on 16 vCPUs (AMD EPYC).", "HSE06 single points in our DFT code, with a search for lower electronic states (94 atoms): 134 s on one H200."]}